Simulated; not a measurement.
{"material": "amorphous SiO₂/largely crystalline HfO₂ with an oxide layer of 50% Nb and 50% Tm, at 10.9×10¹⁴ cations/cm²", "family": "thinner and thicker dipole layers between amorphous silica and largely crystalline hafnia", "design": {"dopant": "Nb", "codopant": "Tm", "share": 50, "cations": 12}, "added_cations_1e14_per_cm2": {"Nb": 5.44, "Tm": 5.44}, "method": "Learned potentials made this structure. NEP89 quenched the two films, and PET-MAD relaxed them, and then, with every mass set to 25 u, melted the middle of the stack at 5000 K, held it at 3200 K for 4.5 ps, cooled it to 1400 K in 9 ps and then to 100 K, and relaxed it. r²SCAN in our DFT code at 500 eV (PAW, Γ point, dipole correction) then relaxed it for up to 12 steps, towards 0.12 eV/Å. Atoms tagged 0 stayed where the potentials put them, and those tagged 2 moved as one body. The undoped stacks' and crystalline oxides' values were calculated beforehand in our DFT code, with the same PAW files. A threshold shift is the vacuum step of a blank, which is the same stack with a layer of HfO₂, less this stack's. The learned potential is poor for open 4f shells, so it melted Lu in place of Tm, and only the DFT relaxation tells the two apart. There Tm is trivalent, with its 4f electrons held in the core, so their levels are left out of the gap. The blank's layer has as many cations as this one. What HSE06 adds to the blank is taken from a blank with eight. No cell was tested for whether bonds still join the silica to the hafnia.", "check_against_measurements": "At this dose the method failed its check. With La, Al and Y, mean shifts from the blank were 0.37 V off, where predicting no shift gives 0.29, though the three came out in the measured order. From the stack with no layer, which wasn't the check's zero, they were 0.20 V off. The measured values were interpolated or scaled from other doses, and the other elements and quantities are unchecked at this one. No measured shift was compared for Nb. No measured shift was compared for Tm.", "limits": "There is no silicon channel, gate metal or fixed charge, and the layer was put at the interface by hand. The potentials have no explicit long-range electrostatics. PET-MAD's energies favour large dipoles more than r²SCAN's do, so it probably exaggerates differences between layers. The slab's free faces can set its gap. The melt's height is fixed by an assumed volume for each oxide, which the added thickness mostly repeats.", "note": "This is one small glass. Its step scatters from glass to glass by 0.6 to 1.2 V, depending on the layer, so only the mean of many is a prediction. A state's shares are as our DFT code divides it among the atoms, and another division would give other shares.", "caution": "Some of these results are doubtful; see the notes after them.", "zero_of_the_shifts": "The blank only adds HfO₂ to HfO₂, which should shift nothing, yet its vacuum step lies 0.41 ± 0.05 V from that of the stack with no layer, for an unknown cause. So the zero of these shifts is unsure by about that much, and those from the blank were mostly more negative than the measured ones. This layer's mean shift is negative from the blank and positive from the stack with no layer, so the calculation doesn't show which way it moves a threshold.", "threshold_shift_of_all_cells_V": {"mean": -0.107, "standard_error": 0.078, "cells": 128, "mean_from_the_stack_with_no_layer": 0.303}, "r2SCAN": {"vacuum_step_hafnia_less_silica_eV": -2.822, "slab_gap_eV": 0.737, "highest_filled_state_shares": {"O": 0.93, "Si": 0.07, "Hf": 0.0, "Nb": 0.0, "Tm": 0.0}, "lowest_empty_state_shares": {"O": 0.34, "Si": 0.0, "Hf": 0.07, "Nb": 0.59, "Tm": 0.01}, "threshold_shift_V": 0.693, "largest_force_left_eV_per_angstrom": 0.12, "dopants": {"Nb": {"effective_coordination_number": 4.65, "oxygen_bond_angstrom": 1.921, "share_of_its_oxygens_on_Si": 0.2, "share_of_its_oxygens_on_Hf": 0.4}, "Tm": {"effective_coordination_number": 5.37, "oxygen_bond_angstrom": 2.194, "share_of_its_oxygens_on_Si": 0.24, "share_of_its_oxygens_on_Hf": 0.55}}, "Si_O_Si_bridges": 41, "oxygens_on_one_Si": 13, "O_O_bonds": 0}, "structure_from_the_learned_potentials": {"cell_angstrom": [10.5, 10.5, 31.0], "elements": "O Si O O O O O O O O O O O Si Si Si O O Si Si O O O O Si Si O Si Si O Si O Si O O O O Si O Si Si O O O Si O O O O O Si O O O O O O O Si O Si O Si O O Si Si Si Si O O O O Hf O O O Hf O O O Hf O O Hf O O Hf Hf O O Hf O O O O Hf O O O O Hf Hf O Hf O Hf Hf O Hf O O O Hf O O Hf O O Hf O O O Hf Hf O Hf O O O O Hf Hf O O Hf O O O O O Hf O O Nb O O O O Tm O Tm Nb Nb O Nb O O O O O O Tm Tm O Nb O O O Nb O O O O Tm O O O Tm O", "tags": "100110001110111100110010000011100110110001111101011010011110000111001100121121222111221122211111122121222221211212221121221121112212211221112221111111111111111111111111111111111111", "positions_angstrom": [[7.184, 9.021, 11.963], [8.002, 7.991, 6.083], [7.133, 3.147, 7.454], [7.982, 6.443, 9.446], [0.867, 4.614, 9.972], [8.863, 3.274, 5.546], [6.727, 7.056, 5.696], [1.797, 2.548, 8.533], [3.465, 0.965, 17.594], [9.463, 7.054, 15.768], [1.78, 6.753, 10.858], [3.029, 1.208, 6.619], [9.592, 9.884, 12.482], [6.063, 10.137, 11.846], [8.001, 3.487, 13.79], [2.473, 8.113, 11.381], [7.755, 9.486, 5.421], [6.931, 1.698, 5.197], [4.797, 4.845, 11.516], [0.63, 9.819, 12.999], [6.109, 5.636, 7.829], [7.339, 0.576, 7.557], [8.278, 3.057, 12.197], [2.779, 5.827, 8.435], [5.842, 5.8, 6.242], [6.678, 1.872, 8.324], [9.803, 2.257, 8.002], [6.895, 0.259, 5.999], [4.727, 9.029, 9.457], [2.943, 6.656, 15.564], [0.513, 3.502, 11.042], [10.271, 7.116, 8.214], [10.006, 3.238, 6.683], [1.084, 0.662, 13.693], [5.652, 3.451, 11.598], [5.298, 10.439, 6.001], [5.708, 5.768, 10.551], [6.974, 2.551, 11.357], [10.113, 4.796, 7.129], [2.876, 5.554, 6.835], [8.895, 7.682, 8.872], [7.196, 2.161, 9.827], [0.766, 3.735, 12.551], [5.406, 10.167, 10.398], [8.788, 8.674, 11.731], [0.12, 2.092, 10.476], [8.03, 8.326, 7.668], [3.378, 4.632, 10.735], [1.516, 6.285, 6.25], [0.862, 6.768, 17.346], [8.59, 3.274, 16.54], [4.183, 9.732, 8.167], [5.051, 10.176, 13.101], [0.881, 2.665, 6.034], [4.234, 6.1, 6.111], [9.116, 8.651, 10.146], [1.476, 9.312, 11.713], [3.473, 8.427, 10.196], [2.247, 5.507, 9.937], [3.01, 3.944, 6.641], [10.464, 6.344, 6.79], [6.355, 4.455, 5.427], [4.367, 0.51, 7.204], [7.717, 5.018, 13.758], [0.694, 0.024, 8.795], [6.382, 6.397, 9.227], [2.219, 2.569, 6.953], [7.271, 3.165, 5.841], [0.486, 1.548, 8.902], [5.792, 7.893, 9.124], [9.401, 7.14, 5.784], [5.075, 1.674, 8.107], [3.574, 1.947, 22.075], [9.142, 10.093, 25.375], [9.166, 1.498, 19.763], [8.059, 10.023, 21.632], [5.642, 8.629, 23.982], [6.131, 3.237, 20.813], [2.142, 0.852, 23.795], [2.143, 3.377, 23.983], [7.393, 0.886, 25.751], [6.251, 8.24, 18.799], [1.741, 1.701, 20.19], [1.913, 3.815, 18.885], [7.391, 7.51, 24.271], [3.89, 6.137, 25.743], [6.029, 1.135, 20.169], [2.103, 6.753, 21.507], [2.143, 10.094, 25.376], [3.893, 8.945, 25.803], [9.14, 0.846, 23.792], [5.736, 6.431, 21.577], [3.922, 7.254, 22.176], [1.847, 4.901, 21.347], [6.868, 3.706, 19.042], [5.163, 3.383, 16.87], [5.984, 5.042, 17.849], [3.892, 0.887, 25.746], [2.142, 8.627, 23.984], [9.776, 3.884, 17.54], [5.643, 6.103, 23.79], [9.196, 1.288, 21.706], [3.892, 2.262, 24.276], [9.142, 3.372, 23.987], [5.642, 4.846, 25.372], [7.389, 3.696, 25.801], [3.891, 7.513, 24.273], [3.016, 3.434, 20.726], [7.391, 8.944, 25.798], [0.101, 2.924, 19.14], [0.442, 2.139, 22.252], [0.394, 3.694, 25.801], [5.16, 0.804, 15.696], [5.643, 10.095, 25.375], [9.144, 8.624, 23.983], [0.39, 6.135, 25.751], [6.145, 10.424, 21.666], [8.019, 9.099, 19.145], [9.146, 6.096, 23.79], [9.404, 8.662, 20.649], [2.136, 6.101, 23.793], [3.893, 3.696, 25.801], [0.196, 7.331, 21.998], [9.032, 5.616, 21.59], [0.392, 7.507, 24.277], [2.166, 8.99, 17.063], [3.203, 3.208, 17.415], [3.821, 5.337, 17.705], [0.393, 8.943, 25.803], [7.392, 6.138, 25.743], [7.557, 7.276, 22.114], [2.142, 4.845, 25.374], [7.391, 2.259, 24.277], [0.039, 9.313, 19.194], [7.193, 4.828, 21.576], [0.393, 2.258, 24.275], [5.642, 3.379, 23.981], [5.697, 8.734, 20.754], [2.681, 9.832, 20.815], [0.15, 10.184, 21.692], [5.645, 0.853, 23.794], [9.142, 4.844, 25.375], [0.39, 0.884, 25.747], [5.893, 9.958, 17.658], [4.157, 9.778, 16.666], [9.176, 6.706, 19.888], [2.423, 7.097, 19.544], [5.876, 7.234, 14.666], [3.364, 7.858, 12.707], [7.934, 6.907, 14.252], [4.416, 2.952, 19.366], [9.17, 6.068, 17.707], [2.749, 6.893, 17.724], [5.268, 1.415, 13.966], [7.333, 2.092, 22.151], [0.475, 8.254, 15.921], [0.446, 1.319, 17.906], [3.745, 2.281, 13.606], [6.626, 1.154, 12.144], [5.687, 6.316, 19.574], [2.076, 3.278, 15.903], [7.964, 1.876, 17.106], [9.12, 0.158, 18.016], [1.684, 2.566, 14.033], [4.49, 5.448, 12.993], [1.882, 0.621, 21.797], [4.659, 4.511, 21.425], [0.839, 8.59, 14.132], [9.724, 4.041, 20.628], [4.14, 7.008, 14.182], [9.941, 9.636, 16.324], [3.97, 8.991, 15.095], [6.672, 2.652, 14.251], [9.109, 3.101, 14.97], [1.794, 10.434, 18.752], [4.35, 8.083, 17.761], [7.643, 4.604, 16.625], [8.993, 7.342, 12.558], [5.91, 1.685, 17.97], [7.106, 6.82, 17.594]]}, "structure_after_r2SCAN": {"cell_angstrom": [10.5, 10.5, 31.0], "elements": "O Si O O O O O O O O O O O Si Si Si O O Si Si O O O O Si Si O Si Si O Si O Si O O O O Si O Si Si O O O Si O O O O O Si O O O O O O O Si O Si O Si O O Si Si Si Si O O O O Hf O O O Hf O O O Hf O O Hf O O Hf Hf O O Hf O O O O Hf O O O O Hf Hf O Hf O Hf Hf O Hf O O O Hf O O Hf O O Hf O O O Hf Hf O Hf O O O O Hf Hf O O Hf O O O O O Hf O O Nb O O O O Tm O Tm Nb Nb O Nb O O O O O O Tm Tm O Nb O O O Nb O O O O Tm O O O Tm O", "tags": "100110001110111100110010000011100110110001111101011010011110000111001100121121222111221122211111122121222221211212221121221121112212211221112221111111111111111111111111111111111111", "positions_angstrom": [[7.162, 8.841, 12.06], [8.002, 7.991, 6.083], [7.133, 3.147, 7.454], [7.973, 6.458, 9.456], [0.873, 4.628, 10.028], [8.863, 3.274, 5.546], [6.727, 7.056, 5.696], [1.797, 2.548, 8.533], [3.387, 0.542, 17.58], [9.34, 6.759, 15.788], [1.806, 6.853, 10.706], [3.029, 1.208, 6.619], [9.518, 9.669, 12.609], [6.103, 10.017, 11.817], [7.873, 3.32, 13.875], [2.477, 8.127, 11.418], [7.755, 9.486, 5.421], [6.931, 1.698, 5.197], [4.809, 4.724, 11.497], [0.548, 9.608, 13.14], [6.109, 5.636, 7.829], [7.339, 0.576, 7.557], [8.159, 3.002, 12.271], [2.779, 5.827, 8.435], [5.842, 5.8, 6.242], [6.678, 1.872, 8.324], [9.803, 2.257, 8.002], [6.895, 0.259, 5.999], [4.761, 9.055, 9.461], [3.003, 6.302, 15.583], [0.556, 3.468, 11.053], [10.271, 7.116, 8.214], [10.006, 3.238, 6.683], [0.944, 0.409, 13.939], [5.526, 3.255, 11.599], [5.298, 10.439, 6.001], [5.796, 5.591, 10.559], [6.912, 2.432, 11.388], [10.113, 4.796, 7.129], [2.876, 5.554, 6.835], [8.895, 7.682, 8.872], [7.176, 2.131, 9.846], [0.818, 3.642, 12.575], [5.674, 10.124, 10.286], [8.764, 8.512, 11.727], [0.122, 2.085, 10.472], [8.03, 8.326, 7.668], [3.364, 4.655, 10.753], [1.516, 6.285, 6.25], [0.79, 6.355, 17.289], [8.513, 2.857, 16.578], [4.183, 9.732, 8.167], [4.968, 10.034, 12.972], [0.881, 2.665, 6.034], [4.234, 6.1, 6.111], [9.085, 8.655, 10.154], [1.45, 9.264, 11.854], [3.562, 8.708, 10.431], [2.247, 5.519, 9.924], [3.01, 3.944, 6.641], [10.464, 6.344, 6.79], [6.355, 4.455, 5.427], [4.367, 0.51, 7.204], [7.683, 4.867, 13.986], [0.701, 0.008, 8.813], [6.379, 6.339, 9.245], [2.219, 2.569, 6.953], [7.271, 3.165, 5.841], [0.488, 1.521, 8.89], [5.658, 7.774, 9.169], [9.401, 7.14, 5.784], [5.075, 1.674, 8.107], [3.472, 1.442, 22.127], [9.037, 9.557, 25.415], [9.061, 1.022, 19.806], [7.964, 9.528, 21.636], [5.537, 8.094, 24.022], [6.026, 2.735, 20.855], [2.037, 0.316, 23.835], [2.038, 2.842, 24.023], [7.287, 0.35, 25.791], [6.123, 7.805, 18.815], [1.65, 1.202, 20.23], [1.806, 3.336, 18.974], [7.286, 6.975, 24.311], [3.785, 5.601, 25.783], [5.918, 0.654, 20.189], [2.013, 6.368, 21.461], [2.037, 9.559, 25.416], [3.788, 8.409, 25.843], [9.035, 0.311, 23.832], [5.633, 5.915, 21.611], [3.826, 6.754, 22.21], [1.824, 4.512, 21.343], [6.737, 3.215, 19.084], [5.05, 2.963, 16.917], [5.882, 4.598, 17.911], [3.787, 0.351, 25.786], [2.037, 8.092, 24.024], [9.706, 3.451, 17.576], [5.538, 5.568, 23.83], [9.101, 0.788, 21.739], [3.787, 1.726, 24.316], [9.037, 2.837, 24.027], [5.537, 4.31, 25.412], [7.284, 3.161, 25.842], [3.785, 6.977, 24.313], [2.906, 2.955, 20.785], [7.286, 8.409, 25.838], [-0.005, 2.457, 19.163], [0.357, 1.622, 22.294], [0.288, 3.158, 25.842], [5.184, 0.434, 15.703], [5.538, 9.56, 25.415], [9.038, 8.088, 24.024], [0.284, 5.599, 25.792], [6.053, 9.954, 21.693], [7.925, 8.596, 19.166], [9.04, 5.56, 23.831], [9.305, 8.164, 20.659], [2.031, 5.565, 23.833], [3.788, 3.16, 25.841], [0.079, 6.833, 22.021], [8.944, 5.124, 21.61], [0.286, 6.972, 24.317], [2.056, 8.577, 17.06], [3.103, 2.818, 17.482], [3.718, 4.91, 17.778], [0.288, 8.408, 25.843], [7.286, 5.602, 25.783], [7.445, 6.771, 22.151], [2.037, 4.309, 25.415], [7.286, 1.724, 24.317], [-0.062, 8.837, 19.214], [7.106, 4.328, 21.584], [0.287, 1.723, 24.316], [5.537, 2.843, 24.021], [5.589, 8.288, 20.77], [2.557, 9.307, 20.847], [0.048, 9.692, 21.717], [5.54, 0.317, 23.834], [9.037, 4.308, 25.415], [0.285, 0.348, 25.787], [5.869, 9.541, 17.664], [4.123, 9.433, 16.646], [9.086, 6.198, 19.902], [2.318, 6.697, 19.513], [5.843, 7.19, 14.644], [3.253, 7.604, 12.737], [7.899, 6.826, 14.157], [4.295, 2.482, 19.425], [9.052, 5.67, 17.67], [2.67, 6.488, 17.675], [5.186, 1.184, 14.0], [7.223, 1.565, 22.194], [0.392, 7.917, 15.938], [0.337, 0.845, 17.965], [3.619, 2.002, 13.772], [6.659, 1.016, 12.195], [5.578, 5.862, 19.615], [1.935, 3.002, 16.02], [7.903, 1.45, 17.121], [8.98, -0.302, 18.056], [1.517, 2.356, 14.118], [4.586, 5.286, 13.006], [1.785, 0.118, 21.83], [4.572, 4.005, 21.486], [0.746, 8.28, 14.157], [9.65, 3.524, 20.714], [4.128, 6.8, 14.172], [9.857, 9.302, 16.327], [3.789, 8.763, 15.047], [6.516, 2.507, 14.302], [9.0, 2.779, 14.991], [1.703, 9.954, 18.77], [4.259, 7.708, 17.736], [7.551, 4.161, 16.732], [9.0, 7.112, 12.425], [5.824, 1.268, 17.986], [6.98, 6.387, 17.627]]}, "notes_on_the_results": {"known_limit": "Where our DFT code holds a lanthanide's 4f shell in the core, it uses pslibrary's PAW files with an added f projector. That projector was set by agreement with VASP, so a repeat in VASP isn't wholly independent. "}, "run_times": ["melt and quench of 2 cells with the learned potential PET-MAD, 64 runs (180 atoms): 2,581 to 5,042 s each on 4 vCPUs (AMD EPYC, Intel Xeon).", "r²SCAN relaxation in our DFT code, 128 runs (180 atoms): 157 to 736 s each on 16 vCPUs (AMD EPYC, Intel Xeon).", "HSE06 single point in our DFT code, 4 runs (180 atoms): 952 to 1,019 s each on 16 vCPUs (AMD EPYC)."]}